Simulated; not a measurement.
{"formula": "Bi5Al3Cl12", "space_group": "R-3c", "property": "effective masses", "method": {"name": "r²SCAN+rVV10 without spin–orbit coupling or phonons, as the bare bands' conductivity masses, averaged over each edge's carriers at 300 K", "program": "The DFT code and BoltzTraP2 26.3.1"}, "notes": ["A carrier's mass is the harmonic mean over directions.", "The distance to the next band is the least at one k-point, among the states within 0.1 eV of the edge.", "Spin–orbit coupling on its heavy atoms can change the masses markedly.", "Coordinates of k are in the reciprocal axes of the conventional cell.", "The remaining notes are on the crystal's structure and ground state.", "Without spin–orbit coupling, the gap in r²SCAN+rVV10 of a compound of Pb, Bi or Po can be far wider than the real one, as it is in PbTe and Bi₂Te₃.", "With spin–orbit coupling a gap in r²SCAN+rVV10 is usually too narrow, so it needn't be nearer the real one than the gap without."], "caution": "Some of these results are doubtful; see the notes after them.", "structure": {"cell": {"a": 11.74, "c": 29.871}, "sites": [["Bi", "12c", 0, 0, 0.1711], ["Bi", "18e", 0.1606, 0, 0.25], ["Al", "18e", 0.5258, 0, 0.25], ["Cl", "36f", 0.0037, 0.4235, 0.1912], ["Cl", "36f", 0.0527, 0.216, 0.4103]], "relaxed_in": "r²SCAN+rVV10", "starting_structure": "a measured one from the Crystallography Open Database"}, "values": {"electron_mass_mₑ": 5.6, "electron_masses_by_direction_mₑ": {"in the ab plane": 5.7, "along c": 5.4}, "electron_density_of_states_mass_mₑ": 8.1, "effective_density_of_conduction_states_at_300_K_per_cm3": 5.8e+20, "conduction_bottom_at": "zone-boundary point k = (0, 0.5, 1)", "distance_to_the_next_conduction_band_eV": 0.0, "hole_mass_mₑ": 7.3, "hole_masses_by_direction_mₑ": {"in the ab plane": 11, "along c": 4.3}, "hole_density_of_states_mass_mₑ": 9.4, "effective_density_of_valence_states_at_300_K_per_cm3": 7.2e+20, "valence_top_at": "Γ", "distance_to_the_next_valence_band_eV": 0.0}, "ground_state": {"method": "r²SCAN+rVV10", "program": "dft", "energy_above_hull_meV_per_atom": 16, "magnetic_order": "none"}, "notes_on_the_results": {"notes": ["With spin–orbit coupling the conduction bottom is at Γ, so the electrons' masses may differ from these.", "The remaining notes are on the crystal's structure and ground state.", "The ground state's band edges weren't searched for again with spin–orbit coupling, so its gap with that may be too wide."], "on_the_method": {"known_error": "We have no test on bands as narrow as its electrons' and holes', whose masses depend strongly on the functional, and whose real carriers often hop as small polarons."}}, "run_times": {"this_property": ["r²SCAN+rVV10 single point with band energies, 6 runs (40 atoms, 2×2×2 k-mesh): from 8 s (bands at 1 k-point) to 2.0 min (bands at 320 k-points) on 16 vCPUs (AMD EPYC), summing to 5.3 min.", "BoltzTraP2, band interpolation and Boltzmann transport (40 atoms, 11 bands, 114 irreducible k-points): 3 s on 4 vCPUs (AMD EPYC).", "Together these used 85 vCPU-minutes."]}}